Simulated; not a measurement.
{"formula": "ScMgZn", "space_group": "P6_3/mmc", "property": "plasma frequency and Fermi velocity", "method": {"name": "r²SCAN", "program": "The DFT code and BoltzTraP2 26.3.1", "known_error": "In our tests on 28 metals, its plasma frequencies missed the measured ones by 13% in the median and were mostly too high, most of all in the magnets Fe and FeSn, at 1.7 and 2.6 times the measured."}, "notes": ["BoltzTraP2 interpolated the bands from 2240 irreducible k-points. The sums over the Fermi surface are at 300 K, without spin–orbit coupling. The plasma frequency is Drude's, unscreened. All electrons are taken to have one mean free path λ, which isn't calculated. Correlations that make electrons heavier are left out."], "caution": "The crystal's structure or ground state is in some doubt; see the notes after the results.", "values": {"plasma_frequency_eV": 4.44, "rms_fermi_velocity_1e5_m_per_s": 5.14, "resistivity_times_mean_free_path_1e-16_ohm_m2": 13.3, "lowest_plasma_frequency_eV": 4.15, "highest_plasma_frequency_eV": 4.96, "resistivity_times_mean_free_path_along_best_axis_1e-16_ohm_m2": 11.0, "resistivity_times_mean_free_path_along_worst_axis_1e-16_ohm_m2": 14.9}, "structure": {"cell": {"a": 4.779, "c": 5.835}, "sites": [["Sc", "2c", "1/3", "2/3", 0.25], ["Mg", "2a", 0, 0, 0], ["Zn", "2d", "1/3", "2/3", 0.75]], "relaxed_in": "r²SCAN", "starting_structure": "a calculated one from the Alexandria database"}, "ground_state": {"method": "r²SCAN", "program": "dft", "energy_above_hull_meV_per_atom": 7, "magnetic_order": "none"}, "notes_on_the_results": {"notes": ["The plasma frequency is 4.15 eV in the ab plane and 4.96 along c, with a root mean square of 4.44. On their own k-mesh, these sums have 0.55 states per eV and atom at the Fermi level.", "The resistivity times λ is 14.9 × 10⁻¹⁶ Ω m² in the ab plane and 11.0 along c, with a harmonic mean of 13.3.", "The remaining notes are on the crystal's structure and ground state.", "Learned potentials relaxed some other structures of this formula and put them higher, and DFT didn't calculate them, so one may still be lower."]}, "run_times": {"this_property": ["r²SCAN single point with band energies, 2 runs (6 atoms, 448 k-points): 12 s (bands at 70 k-points) and 18 s (bands at 144 k-points) on 4 vCPUs (AMD EPYC).", "r²SCAN single point with band energies, 7 runs (6 atoms, 448 k-points): from 6 s (bands at 320 k-points) to 24 s (bands at 2,240 k-points) on 16 vCPUs (AMD EPYC), summing to 80 s.", "BoltzTraP2, band interpolation and Boltzmann transport, 5 runs (6 atoms, 4 bands): from 5 s (144 irreducible k-points) to 42 s (2,240 irreducible k-points) on 4 vCPUs (Intel Xeon), summing to 67 s.", "Together these used 28 vCPU-minutes."]}}